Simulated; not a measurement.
{"subject": "Segregation of Zr to the coincidence interface of Mo(110) with N-terminated TiN(111)", "series": ["Guests at the coincidence interface of Mo(110) with N-terminated TiN(111), in which the guest changes", "Zr at the interfaces of Mo (bcc), in which the other material or the faces that meet changes"], "method": "Plane-wave PAW r²SCAN, at a cutoff of 510 eV, with no spin–orbit coupling, zero-point energy or entropy. The periodic cell has 174 sites and one guest for every 0.98 nm² of the interface, 7.7 Å from its images. Its size is fixed, and its second interface, whose atoms are held, is 12.5 Å away across the Mo. The learned potential PET-MAD proposed forms at the interface from 42 starts. r²SCAN relaxed 8 of those forms, mostly the likeliest to be lowest. The perfect crystal, in a cell of 128 sites, was searched likewise. The starts had the guest both on sites and in holes, and an atom that it replaces goes to the perfect crystal. A guest beside a vacancy wasn't tried, and a large one may lie lower there. Nor was it tried on the sites of the TiN or inside that, where it may lie lower. Relaxations ran to 0.015 eV/Å, looser than the program's default, on 4 k-points with a Gaussian smearing of 0.25 eV. Each energy is a single point on 27 k-points, at a smearing of 0.15 eV, with a search for lower electronic states, extrapolated to no smearing. In those the program solves a few k-points and interpolates to the rest, which isn't its default, and the search's trials take a coarser mesh. The other cells' meshes are about as dense. The other methods are such single points on r²SCAN's lowest structures, scaled to their own volume of Mo: PBEsol (480 eV, lengths × 0.9932) and RPBE (480 eV, lengths × 1.008). Neighbours are an element's atoms up to 1.25 times as far as its nearest. A segregation energy is a form's energy less that of the guest's lowest form in the perfect crystal, so a negative one means that the interface binds it. Whether the guest would dissolve or precipitate isn't tested.", "known_errors": "In our tests on 6 cases at interfaces, twice the area moved the lowest segregation energy by 0.04 eV on average (8% of the mean size, and at most 0.11 eV), and the change in the work of separation by 0.07 eV on average (8% of the mean size, and at most 0.18 eV). Harder searches on other potentials found a form over 0.05 eV lower, in the bulk or at the interface, in none of 20 random cases, and on the faces in 4 of 20. None of those tests had a compound wire or SiO2. ", "lab_check": "Too few measurements could be compared to pass or fail our segregation energies at interfaces. Against the only one, a loosely measured enthalpy at Al's interface with Al₂O₃, r²SCAN bound the guest too weakly, by 57% of the measured size.", "clean_interface": {"method": "r²SCAN", "surface_cells_of_wire_and_partner": [14, 13], "angle_between_their_shortest_lattice_vectors_deg": 0.8, "wire_strain_percent": 0, "partner_principal_strains_percent": [0.2, -2.7], "wire_thickness_A": 12.5, "partner_thickness_A": 8.9, "wire_atoms_in_a_full_layer": 14, "wire_atoms_added_at_the_interface": -1, "wires_outer_layers": [{"atoms": 13, "spacing_from_the_partners_first_layer_A": 1.27}], "pairs_across_the_interface": {"Mo-N": {"shortest_A": 2.07, "within_2.7_A": {"pairs_per_nm2": 39.7, "mean_A": 2.13}}, "Mo-Ti": {"shortest_A": 2.92, "within_3.77_A": {"pairs_per_nm2": 39.7, "mean_A": 3.05}}}, "work_of_separation_J_m2": 5.24, "parted_face": "The faces keep the interface's own arrangement or number of atoms, so they aren't both perfect.", "work_of_adhesion_against_a_perfect_face_J_m2": 4.75, "work_of_parting_one_layer_within_the_wire_J_m2": 5.84, "found_by": "learned potentials' searches over translations and the number of the wire's atoms, with the lowest forms relaxed in r²SCAN. The orientation and termination were chosen, and the interface was kept sharp."}, "in_the_perfect_crystal": [{"form": "in place of Mo", "r²SCAN": {"site_without_the_guest": {"neighbours": "14 Mo at a mean 2.91 Å", "Voronoi_volume_A3": 15.6}, "guest_to_neighbours_A": {"Mo": [2.78, 2.78, 2.78, 2.78, 2.78, 2.78, 2.78, 2.78, 3.17, 3.17, 3.17, 3.17, 3.17, 3.17]}, "guest_Voronoi_volume_A3": 16.4, "largest_move_of_the_host_A": 0.05, "guest_Bader_charge_e": 1.2}}], "at_the_interface": [{"form": "in place of Mo, 0.7 Å from the plane", "such_places_per_nm2": 1.02, "r²SCAN": {"site_without_the_guest": {"neighbours": "3 N at a mean 2.13 Å and 9 Mo at a mean 2.94 Å", "Voronoi_volume_A3": 13.4}, "guest_to_neighbours_A": {"N": [2.15, 2.2, 2.2], "Mo": [2.72, 2.93, 3.01, 3.01, 3.02, 3.02, 3.04, 3.04, 3.09]}, "guest_Voronoi_volume_A3": 14.3, "largest_move_of_the_host_A": 0.12, "guest_Bader_charge_e": 1.7, "segregation_energy_eV": -1.6}}, {"form": "in place of Mo, 0.6 Å from the plane", "such_places_per_nm2": 1.02, "r²SCAN": {"site_without_the_guest": {"neighbours": "3 N at a mean 2.12 Å and 9 Mo at a mean 2.95 Å", "Voronoi_volume_A3": 13.5}, "guest_to_neighbours_A": {"N": [2.15, 2.19, 2.21], "Mo": [2.73, 2.9, 2.92, 3.01, 3.04, 3.05, 3.06, 3.11, 3.13]}, "guest_Voronoi_volume_A3": 14.4, "largest_move_of_the_host_A": 0.14, "guest_Bader_charge_e": 1.69, "segregation_energy_eV": -1.59}}, {"form": "in place of Mo, 0.7 Å from the plane", "such_places_per_nm2": 1.02, "r²SCAN": {"site_without_the_guest": {"neighbours": "3 N at a mean 2.14 Å and 9 Mo at a mean 2.93 Å", "Voronoi_volume_A3": 13.4}, "guest_to_neighbours_A": {"N": [2.16, 2.19, 2.2], "Mo": [2.73, 2.94, 2.98, 2.98, 2.98, 3.02, 3.05, 3.06, 3.1, 3.36]}, "guest_Voronoi_volume_A3": 14.2, "largest_move_of_the_host_A": 0.11, "guest_Bader_charge_e": 1.69, "segregation_energy_eV": -1.56}}, {"form": "in place of Mo, 0.6 Å from the plane", "such_places_per_nm2": 1.02, "r²SCAN": {"site_without_the_guest": {"neighbours": "3 N at a mean 2.12 Å and 8 Mo at a mean 2.91 Å", "Voronoi_volume_A3": 13.6}, "guest_to_neighbours_A": {"N": [2.16, 2.18, 2.22], "Mo": [2.74, 2.86, 2.89, 2.98, 3.05, 3.07, 3.09, 3.1, 3.29]}, "guest_Voronoi_volume_A3": 14.5, "largest_move_of_the_host_A": 0.15, "guest_Bader_charge_e": 1.68, "segregation_energy_eV": -1.54}}, {"form": "in place of Mo, 0.7 Å from the plane", "such_places_per_nm2": 1.02, "r²SCAN": {"site_without_the_guest": {"neighbours": "3 N at a mean 2.14 Å and 10 Mo at a mean 2.96 Å", "Voronoi_volume_A3": 13.3}, "guest_to_neighbours_A": {"N": [2.17, 2.18, 2.2], "Mo": [2.75, 2.89, 2.95, 2.96, 3.01, 3.02, 3.03, 3.06, 3.18, 3.28]}, "guest_Voronoi_volume_A3": 14.1, "largest_move_of_the_host_A": 0.1, "guest_Bader_charge_e": 1.68, "segregation_energy_eV": -1.5}}, {"form": "in place of Mo, 0.6 Å from the plane", "such_places_per_nm2": 1.02, "r²SCAN": {"site_without_the_guest": {"neighbours": "3 N at a mean 2.12 Å and 8 Mo at a mean 2.91 Å", "Voronoi_volume_A3": 13.5}, "guest_to_neighbours_A": {"N": [2.17, 2.18, 2.22], "Mo": [2.76, 2.83, 2.9, 2.97, 3.04, 3.05, 3.07, 3.13]}, "guest_Voronoi_volume_A3": 14.6, "largest_move_of_the_host_A": 0.16, "guest_Bader_charge_e": 1.67, "segregation_energy_eV": -1.47}}, {"form": "in place of Mo, 0.6 Å from the plane (the tightest site)", "such_places_per_nm2": 1.02, "r²SCAN": {"site_without_the_guest": {"neighbours": "3 N at a mean 2.13 Å and 10 Mo at a mean 2.96 Å", "Voronoi_volume_A3": 13.3}, "guest_to_neighbours_A": {"N": [2.18, 2.19, 2.19], "Mo": [2.82, 2.83, 2.92, 2.94, 2.98, 3.03, 3.04, 3.07, 3.14, 3.35]}, "guest_Voronoi_volume_A3": 14.1, "largest_move_of_the_host_A": 0.08, "guest_Bader_charge_e": 1.68, "segregation_energy_eV": -1.39}}, {"form": "in place of Mo, 3.0 Å from the plane (the roomiest site)", "such_places_per_nm2": 1.02, "r²SCAN": {"site_without_the_guest": {"neighbours": "12 Mo at a mean 2.89 Å and 3 N at a mean 4.04 Å", "Voronoi_volume_A3": 16.3}, "guest_to_neighbours_A": {"Mo": [2.77, 2.77, 2.8, 2.8, 2.81, 2.82, 2.82, 2.94, 3.16, 3.2, 3.21, 3.25, 3.4, 3.4], "N": [3.69, 4.2, 4.2]}, "guest_Voronoi_volume_A3": 17.4, "largest_move_of_the_host_A": 0.11, "guest_Bader_charge_e": 1.21, "segregation_energy_eV": -0.12}}], "lowest_form": {"segregation_energy_eV": {"r²SCAN": -1.6, "PBEsol": -1.3, "RPBE": -1.38}, "agreement": "The methods agree on the sign. In r²SCAN, PBEsol and RPBE the interface binds the guest. They span 0.30 eV, or 19% of the largest."}, "cohesion": {"method": "The cell is parted between its two materials by 13 Å of vacuum, with a dipole correction, and relaxed. The change in the work of separation is the guest's energy on the faces less that in its lowest form at the interface (Rice and Wang's measure), so a positive one strengthens it and a negative one embrittles it. This is ideal brittle parting, with no plasticity, and it matters only as far as the guest gathers there. r²SCAN relaxed 9 of the potential's forms on the faces. Some places that would also draw an added Mo atom out of the perfect crystal aren't counted for an added guest. The two materials stay joined at the cell's second interface.", "lab_check": "This sort missed its lab check, of the sign of a guest's effect on adhesion. With the guest in the lowest form that counted on either face, r²SCAN (in some cases r²SCAN+rVV10) had the right sign in 12 of 13 cases where it lowers a measured adhesion, and in 6 of 11 where it raises one (3 of 11 before we found values on oxides' faces unsound, and stopped counting them). With the guest kept on the wire's face those were 9 of 13 and 9 of 11. Most of the measurements are loose, and a bare face can be far more reactive than a real one.", "doubts": ["Some of these results are doubtful; see the notes after them."], "with_the_guest_on_the_face_of_the_wire": {"form": "in place of Mo, 0.3 Å beyond the outermost plane of the face of Mo", "r²SCAN": {"site_without_the_guest": {"neighbours": "9 Mo at a mean 2.87 Å"}, "guest_off_that_site_A": 0.37, "guest_to_neighbours_A": {"Mo": [2.81, 2.85, 2.88, 2.91, 2.93, 3.17, 3.18, 3.19, 3.33]}, "largest_move_of_the_host_A": 0.08, "guest_Bader_charge_e": 1.08, "change_in_work_function_eV": -0.08, "segregation_energy_eV": -1.32}, "change_in_work_of_separation_eV_per_guest": {"r²SCAN": 0.28, "PBEsol": 0.04, "RPBE": 0.23}}, "with_the_guest_on_the_face_of_the_other_material": {"form": "added, 1.2 Å beyond the outermost plane of the face of TiN", "r²SCAN": {"guest_to_neighbours_A": {"N": [1.96, 1.97, 1.97]}, "largest_move_of_the_host_A": 0.3, "guest_Bader_charge_e": 2.14, "change_in_work_function_eV": -2.98}}, "notes_on_the_results": {"doubts": ["Relaxed again without the guest, the host of the form on the Mo ends in another form, 1.38 eV below the clean parted cell in r²SCAN. The guest's energies there count from that host. If it takes that form only once the guest has gone, they're too high by as much.", "So its faces are metastable, and the value of a guest that disturbs them is unsure by up to about 1.4 eV."]}}, "structure": {"about": "The lowest form at the interface, relaxed in r²SCAN, in Å, from the guest outwards. The interface is normal to z.", "cell": [[7.276, 2.573, 0.0], [-1.819, 12.863, 0.0], [-0.276, -3.55, 21.373]], "atoms": "Zr 0.00 0.00 0.00; N 1.45 -0.89 1.32; N -0.18 1.76 1.31; N -1.53 -0.88 1.32; Mo -0.44 -1.30 -2.35; Mo 1.36 2.59 0.05; Mo -1.31 1.37 -2.33; Ti 1.31 0.86 2.56; Mo 3.01 -0.01 0.01; Mo -3.02 -0.03 0.07; Mo 1.39 1.35 -2.32; Mo -1.46 -2.66 0.04; Mo 1.46 -2.67 0.03; Mo -1.74 2.55 0.07; Ti -0.09 -1.75 2.55; Ti -1.65 0.87 2.53; Mo 2.31 -1.24 -2.24; N 2.78 1.71 1.31; N -0.15 -0.02 3.73; N -0.02 -3.50 1.33; N -3.19 1.75 1.33; Mo -3.16 -1.24 -2.27; Ti 2.83 -1.75 2.56; Ti -0.28 3.41 2.56; Ti -3.01 -1.72 2.51; Mo 0.56 -3.81 -2.23; Mo 0.54 0.08 -4.51; Mo 0.60 4.00 -2.28; N 1.12 4.32 1.36; N 2.80 -0.03 3.75; N 1.23 2.56 3.75; N 2.89 -3.50 1.35; N -2.93 -3.49 1.35; N 1.39 -2.61 3.78; N -1.55 -2.61 3.76; N -3.09 -0.02 3.73; N -1.82 4.29 1.36; N -1.72 2.56 3.76; Mo -2.22 -3.82 -2.23; Mo -2.21 0.09 -4.51; Ti 2.67 3.45 2.57; Mo -2.11 3.99 -2.28; Mo -0.38 5.09 0.08; Mo -0.05 -5.23 0.05; Ti 1.43 -4.33 2.62; Ti 1.33 -0.90 5.01; Ti -0.21 1.69 4.99; Ti -1.50 -4.33 2.61; Mo -0.37 2.68 -4.53; Mo -1.28 -2.50 -4.48; Ti -1.59 -0.89 4.99; Mo 1.46 -2.51 -4.49; Ti -3.23 3.43 2.60; Mo 3.32 -3.79 -2.24; Mo 3.26 0.06 -4.49; Mo 3.30 3.97 -2.28; Mo 2.57 5.08 0.07; Mo 2.36 2.66 -4.50; Ti 2.74 1.69 4.98; Mo 2.84 -5.23 0.05; Mo -2.93 -5.21 0.05; Mo -3.32 5.07 0.06; Mo -3.10 2.67 -4.53; Ti -0.07 -3.47 5.06; Ti -3.16 1.68 4.99; N 1.41 -6.04 1.36; N 1.28 0.84 6.18; N -1.49 -6.06 1.36; N -0.33 5.13 3.82; N -0.03 -5.18 3.82; N -0.13 -1.73 6.22; N -1.66 0.84 6.19; Mo 4.19 -2.50 -4.48; Ti 1.11 5.99 2.63; Ti 1.17 4.25 5.01; Ti 2.87 -3.47 5.08; Mo -0.35 -5.07 -4.49; Mo -0.38 -1.21 -6.68; Ti -3.01 -3.47 5.03; Ti -1.78 4.25 5.04; Mo -1.22 -6.33 -2.26; N 2.61 5.13 3.80; Mo -0.29 6.54 -2.27; Mo -1.31 1.38 -6.71; Mo 1.43 1.38 -6.70; Mo -1.26 5.24 -4.50; N 2.89 -5.17 3.83; Mo 1.46 5.24 -4.51; N 2.81 -1.74 6.26; N -2.95 -5.19 3.81; N -0.27 3.40 6.25; N -3.06 -1.73 6.19; Mo 2.38 -5.06 -4.50; Mo 2.36 -1.21 -6.67; Mo 2.44 6.56 -2.28; Ti 0.01 -6.89 2.63; Ti -0.18 0.02 7.39; N 2.52 6.83 1.36; Mo -3.11 -1.20 -6.69; N 2.67 3.40 6.21; Mo 0.56 -3.78 -6.69; N -1.52 -4.32 6.31; N 1.40 -4.32 6.35; Mo 0.53 3.95 -6.73; N -3.22 3.40 6.29; Ti 2.75 0.03 7.38; Ti -2.92 -6.89 2.62; Ti 1.24 2.53 7.44; Mo -3.99 5.23 -4.51; Ti 1.33 -2.56 7.45; Mo -2.18 -3.79 -6.69; Ti -1.60 -2.54 7.41; Ti 1.44 -6.03 5.11; Ti -3.10 -0.01 7.42; Ti -1.72 2.52 7.45; Ti -1.48 -6.04 5.11; Mo -2.18 3.95 -6.75; Mo 3.29 -3.79 -6.71; Mo 3.25 3.96 -6.73; N -0.25 1.63 8.58; N -1.45 -7.73 3.82; N 1.12 5.97 6.31; N -1.60 -0.81 8.64; Mo 0.55 0.11 -8.85; N 1.35 -0.73 8.74; Ti 2.56 6.82 5.08; Ti -0.32 5.10 7.51; N 2.72 1.69 8.59; Mo -2.20 0.08 -8.92; Ti -0.07 -5.17 7.61; Mo -1.27 -2.50 -8.87; N -3.18 1.57 8.62; Mo 1.46 -2.51 -8.89; Mo -0.36 2.64 -8.97; N 0.00 -6.89 6.35; Mo -0.34 6.52 -6.74; N -0.19 -3.27 8.80; Ti 2.63 5.08 7.49; Mo 3.27 0.09 -8.88; Ti -3.00 -5.14 7.50; Ti 2.89 -5.16 7.56; Mo 2.37 2.64 -8.95; Mo 2.38 6.52 -6.75; N 1.11 4.09 8.74; N 2.68 -3.27 8.84; N -1.78 4.12 8.73; N -2.93 -6.90 6.35; N -3.05 -3.30 8.75; Mo -3.06 6.51 -6.72; Mo -3.07 2.64 -8.99; Mo 4.18 -2.50 -8.90; Mo 0.19 0.33 10.19; Mo -0.35 -5.05 -8.98; Mo 1.21 -2.27 10.17; Mo -1.61 -2.28 10.13; Mo -1.29 5.25 -9.03; Mo 2.90 0.24 10.12; Mo 1.46 5.23 -9.03; Mo -0.50 3.08 10.08; Mo -2.48 0.34 10.25; Mo 2.12 2.91 10.23; N -1.61 -5.94 8.94; N 1.58 -6.16 8.81; Ti -1.45 -7.72 7.58; Mo -3.22 3.05 10.05; Mo -4.01 5.26 -9.00; Mo -0.56 -4.65 10.39; Mo 2.07 -4.76 10.29; Mo -3.23 -4.86 10.21; Mo 0.54 7.84 -8.98; Mo 0.16 -7.16 10.08; N -2.82 -8.78 8.77; Mo 3.05 -7.24 10.10; Mo -2.55 -7.42 10.31"}, "run_times": ["relaxations with the learned potential PET-MAD, which propose the guest's sites, 3 runs (128 to 174 atoms): 69 to 351 s each on 16 vCPUs (AMD EPYC, Intel Xeon).", "r²SCAN relaxation, 14 runs (128 to 174 atoms): 151 to 4,467 s each on 8 vCPUs (AMD EPYC, AMD EPYC 9755, Intel Xeon).", "r²SCAN single point, with a search for lower electronic states, in the DFT code, 2 runs (128 to 174 atoms): 35 to 81 s each on one H200.", "r²SCAN single point, with a search for lower electronic states, in the DFT code, 6 runs (128 to 175 atoms): 36 to 147 s each on one H100.", "PBEsol stresses of the perfect crystal, for its lattice, in the DFT code (1 atoms): 5 s on 16 vCPUs (AMD EPYC).", "PBEsol single point, with a search for lower electronic states, in the DFT code, 6 runs (128 to 175 atoms): 28 to 49 s each on one H100.", "PBEsol single point, with a search for lower electronic states, in the DFT code, 2 runs (128 to 174 atoms): 269 to 640 s each on 16 vCPUs (AMD EPYC, Intel Xeon).", "RPBE stresses of the perfect crystal, for its lattice, in the DFT code (1 atoms): 4 s on 16 vCPUs (AMD EPYC).", "RPBE single point, with a search for lower electronic states, in the DFT code, 6 runs (128 to 175 atoms): 24 to 47 s each on one H100.", "RPBE single point, with a search for lower electronic states, in the DFT code, 2 runs (128 to 174 atoms): 164 to 679 s each on 16 vCPUs (AMD EPYC, Intel Xeon).", "r²SCAN single point, with a search for lower electronic states, in the DFT code, 9 runs (174 atoms): 954 to 2,808 s each on 16 vCPUs (AMD EPYC, Intel Xeon).", "PBEsol single point, with a search for lower electronic states, in the DFT code, 2 runs (174 atoms): 30 to 34 s each on one H200.", "RPBE single point, with a search for lower electronic states, in the DFT code, 2 runs (174 atoms): 33 to 40 s each on one H200.", "r²SCAN relaxation (174 atoms): 18 s on one H200.", "r²SCAN relaxation, 8 runs (174 to 175 atoms): 469 to 2,211 s each on 16 vCPUs (AMD EPYC, AMD EPYC 9755, Intel Xeon, Intel Xeon Platinum 8488C).", "r²SCAN relaxation, 7 runs (174 atoms): 20 to 60 s each on one H100."]}